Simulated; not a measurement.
{"formula": "Rb3RhF7", "space_group": "Cm", "property": "band gap", "method": {"name": "HSE06, without phonons or spin–orbit coupling", "program": "dft", "known_error": "In our one test on a magnet of a 4d or 5d metal HSE06's gap was about 2 eV wider than the measured one, and in 44 magnetic insulators of 3d metals it missed by 0.7 eV on average."}, "notes": ["The least direct gap is taken within one spin.", "An atomic sphere holds only a third to three quarters of a 4d or 5d ion's spin.", "Coordinates of k are in the reciprocal axes of the conventional cell.", "The remaining notes are on the crystal's structure and ground state.", "r²SCAN can choose the wrong magnetic order, or give one to a crystal that really has none."], "caution": "The crystal's structure or ground state is in some doubt; see the notes after the results.", "structure": {"cell": {"a": 7.814, "b": 8.012, "c": 6.711, "beta": 89.45}, "sites": [["Rb", "2a", 0, 0, 0], ["Rb", "4b", 0.2536, 0.2531, 0.533], ["Rh", "2a", 0.4852, 0, 0.0384], ["F", "2a", 0.3179, 0, 0.2564], ["F", "2a", 0.6509, 0, 0.8174], ["F", "2a", 1.0081, 0, 0.5824], ["F", "4b", 0.109, 0.3321, 0.1753], ["F", "4b", 0.3594, 0.1672, 0.9031]], "relaxed_in": "r²SCAN", "starting_structure": "a calculated one from the Alexandria database"}, "values": {"band_gap_eV": 2.33, "gap_type": "indirect, but nearly direct", "valence_top_at": "zone-boundary point k = (0, 1, 0)", "conduction_bottom_at": "zone-boundary point k = (0, 1, 0.5)", "least_direct_gap_eV": 2.36, "least_direct_gap_at": "zone-boundary point k = (0, 1, 0)", "sizes_of_the_largest_moments_within_atomic_spheres_μB": {"Rh": 0.62}}, "ground_state": {"method": "r²SCAN", "program": "dft", "energy_above_hull_meV_per_atom": 39, "band_gap_eV": 0.5, "magnetic_order": "ferromagnetic", "kind_of_order_is_decided_in_this_method": false}, "notes_on_the_results": {"notes": ["Both edges belong to the minority spin.", "The remaining notes are on the crystal's structure and ground state.", "The crystal's relaxation moved far from the starting structure.", "The magnetic order is undecided, since the lowest states are too close to rank with confidence.", "The ground state leaves out spin–orbit coupling, which is strong on Rh, and can change or remove the moments, and with them the order and any gap."]}, "run_times": {"this_property": ["HSE06 single point with band energies (11 atoms, 32 k-points, bands at 1 k-point, spin-polarised): 52 s on 16 vCPUs (Intel Xeon)."]}}